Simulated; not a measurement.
{"formula": "La2Rh4PtSn3", "space_group": "P-4m2", "property": "electric field gradients and quadrupole couplings", "method": {"name": "r²SCAN", "program": "dft", "known_error": "These runs use's own PAW data, which differ from the ground state's."}, "notes": ["The gradients are for atoms at rest. Vzz is the tensor's principal value of largest size. A coupling is the size of eQVzz/h, for the isotope's tabulated quadrupole moment Q (Stone, IAEA, INDC(NDS)-0833, 2021). A site's number counts its element's sites in the structure's order.", "Spin–orbit coupling is left out, which can move the gradients at and beside Pt and Sn. In our tests it moved some heavy elements' by next to nothing, and Bi's in Bi₂Se₃ by over half.", "We haven't compared a gradient at Pt with measurement, so the known error doesn't cover it."], "caution": "Some of these results are doubtful; see the notes after them.", "structure": {"cell": {"a": 4.341, "c": 11.225}, "sites": [["La", "2g", 0, 0.5, 0.2644], ["Rh", "1a", 0, 0, 0], ["Rh", "1b", 0.5, 0.5, 0], ["Rh", "2g", 0, 0.5, 0.6424], ["Pt", "1c", 0.5, 0.5, 0.5], ["Sn", "1d", 0, 0, 0.5], ["Sn", "2g", 0, 0.5, 0.8732]], "relaxed_in": "r²SCAN", "starting_structure": "a calculated one from the Alexandria database"}, "values": {"sites": {"La": {"Vzz_1e21_V_per_m2": 4.36, "asymmetry": 0.18, "isotope": "139La", "quadrupole_coupling_size_MHz": 21.7, "highest_NQR_line_MHz": 4.64}, "Rh1": {"Vzz_1e21_V_per_m2": 4.2, "asymmetry": 0.0}, "Rh2": {"Vzz_1e21_V_per_m2": 4.25, "asymmetry": 0.0}, "Rh3": {"Vzz_1e21_V_per_m2": -4.28, "asymmetry": 0.66}, "Pt": {"Vzz_1e21_V_per_m2": -3.89, "asymmetry": 0.0, "Vzz_axis": "along c"}, "Sn1": {"Vzz_1e21_V_per_m2": -13.2, "asymmetry": 0.0}, "Sn2": {"Vzz_1e21_V_per_m2": -8.28, "asymmetry": 0.11}}}, "ground_state": {"method": "r²SCAN", "program": "dft", "energy_above_hull_meV_per_atom": 98, "magnetic_order": "none"}, "notes_on_the_results": {"notes": ["By Löwdin's projections in the DFT code, Pt's d orbitals hold 9.04 electrons, and dxy + dx²−y² − (dxz + dyz)/2 − dz² is −0.05, with z along the axis of Vzz. These counts move charge from anions to cations, so they compare only between sites with like neighbours, and to about 0.03 electron. A positive imbalance makes Vzz more positive, but uneven p orbitals, which aren't counted, often outweigh it.", "The gradient at Pt is what is left of large parts that cancel.", "At La, Rh1, Rh2, Rh3, Sn1 and Sn2, a coarser mesh of k-points may change the gradient by up to a quarter, or by 0.04 × 10²¹ V/m² where it is small."]}, "run_times": {"this_property": ["r²SCAN single point with electric field gradients (10 atoms, 1,960 k-points): 4.2 min on 4 vCPUs (Intel Xeon).", "r²SCAN single point with electric field gradients on a coarser k-mesh as a check (10 atoms, 864 k-points): 4.0 min on 4 vCPUs (Intel Xeon).", "r²SCAN single point (10 atoms, 384 k-points): 90 s on 4 vCPUs (Intel Xeon).", "Together these used 39 vCPU-minutes."]}}